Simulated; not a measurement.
{"formula": "La2Ti2O7", "space_group": "P2_1", "property": "point defect", "of": {"defect": "Nb on Ti's site", "site": ["Ti", "2a", 0.4168, 0.5491, 0.1741]}, "method": {"name": "HSE06 supercell at one k-point, with the atoms relaxed from where r²SCAN left them after a search in PBEsol, and corrected for its size, with r²SCAN's changes of energy in a larger supercell of 176 atoms", "program": "VASP 6.6.1, with our DFT code for the band gap and the permittivities, and pydefect 0.10.1 for the correction", "known_error": "Twenty donors' levels were 0.13 eV from measured ones on average, but the eight deeper than 0.1 eV were 0.3 off and the worst 1.2; those tests had no larger supercell and no relaxation in the hybrid."}, "notes": ["Only the nearest neighbours are listed, so longer bonds may be left out. An element's sites are numbered in the order in which the structure lists them.", "In such a compound of Ti, HSE06's gap may be too wide as well as too narrow, and the levels' depths err with it.", "The remaining notes are on the crystal's structure and ground state.", "In a wide-gap oxide of Ti, V, Nb, Ta, Mo or W, the gap in r²SCAN is typically 0 to 15% below the measured edge of absorption, by our tests."], "caution": "Some of these results are doubtful; see the notes after them.", "structure": {"cell": {"a": 7.784, "b": 5.564, "c": 13.078, "beta": 98.57}, "sites": [["La", "2a", 0.1474, 0, 0.0819], ["La", "2a", 0.2267, 0.5906, 0.4026], ["La", "2a", 0.2792, 0.0963, 0.6148], ["La", "2a", 0.3505, 0.5429, 0.8894], ["Ti", "2a", 0.0318, 0.5845, 0.6193], ["Ti", "2a", 0.0775, 0.0533, 0.8225], ["Ti", "2a", 0.4168, 0.5491, 0.1741], ["Ti", "2a", 0.4726, 0.0858, 0.379], ["O", "2a", 0.0334, 0.3308, 0.5178], ["O", "2a", 0.0297, 0.8959, 0.686], ["O", "2a", 0.0864, 0.7929, 0.9076], ["O", "2a", 0.1033, 0.3861, 0.7266], ["O", "2a", 0.1216, 0.2734, 0.9303], ["O", "2a", 0.1741, 0.6319, 0.1952], ["O", "2a", 0.2233, 0.0508, 0.3924], ["O", "2a", 0.2733, 0.6612, 0.5932], ["O", "2a", 0.3274, 0.0217, 0.8084], ["O", "2a", 0.3834, 0.2782, 0.1028], ["O", "2a", 0.4033, 0.7633, 0.0611], ["O", "2a", 0.4381, 0.4001, 0.3154], ["O", "2a", 0.476, 0.3302, 0.5197], ["O", "2a", 0.4897, 0.8919, 0.2704]], "relaxed_in": "r²SCAN", "starting_structure": "a measured one from the Crystallography Open Database"}, "values": {"host_band_gap_eV": 4.56, "stable_charges": null, "transition_levels": [{"charges": "+1/0", "above_valence_band_eV": null, "below_conduction_band_eV": null}]}, "ground_state": {"method": "r²SCAN", "program": "our DFT code", "energy_above_hull_meV_per_atom": 0, "magnetic_order": "none"}, "notes_on_the_results": {"notes": ["Charges from +1 to −1 were calculated, in a supercell of 88 atoms whose images lie 9.6 Å apart. There, at one mean-value k-point, away from Γ, VASP relaxed 58 defect structures with PBEsol, and then, with r²SCAN, the best at each charge that the defect held. A relaxation stops, often at its first step in the second functional, once it is predicted to gain under 4 meV more in the first or 8 meV in the second, and that gain is counted. One that runs out of steps may have up to 50 meV left. The size correction (after Kumagai and Oba) uses a static permittivity of 39 to 93 by axis. Each of three sites of Ti had its own search through the charges. The numbers here are for the site Ti3, on which the defect costs least in r²SCAN, to within 0.05 eV, at a charge of 0. Of the four sites that Ti has, only three were calculated.", "VASP then relaxed the perfect cell and three of the defect's structures in HSE06, on the same lattice. The perfect cell's atoms moved by up to 0.03 Å, which gained 0.09 eV, and the defect's structures were given the same moves beforehand. The valence-band top is the perfect cell's highest level, moved by r²SCAN's step from its k-point to the true top. The gap of 4.56 eV is HSE06's by our DFT code on r²SCAN's structure, plus the 0.08 eV by which relaxing widened it at the cell's k-point.", "The study in r²SCAN has these doubts. An electron traps itself beside it by 0.39 eV, and in the perfect crystal by 0.32 eV, so the defect hardly binds it, and the energy and levels at a charge of 0 aren't counted. The hybrid started only from its structures, so a level beside a charge of 0 isn't settled here either.", "With r²SCAN, VASP also relaxed the states that are stable or nearly so in a larger supercell, of 176 atoms whose images lie 13.6 Å apart, and corrected them likewise. That changed their energies by −0.01 eV at +1 and −0.01 eV at 0. HSE06 wasn't run in that cell, and its energies at those charges are given the same changes.", "As the Fermi level rises through the gap, the defect's charge seems to go from +1 to 0. (+1/0) isn't settled, and came out 4.08 eV above the valence-band top and 0.49 eV below the conduction-band bottom. No negative state was found to be stable in the gap (but no starting structure put a second electron into the first one's distortion).", "Counting from the valence-band top, the study from r²SCAN's energies, in HSE06's gap of 4.48 eV on r²SCAN's structure, has (+1/0) at 4.10 eV. That study's energy at a charge of 0 isn't plain r²SCAN's, whose self-interaction tends to spread a carrier. The trapped electron's energy is taken from its orbital, as calculated in the same structure without that carrier. Not all of that study's levels are settled.", "At a charge of +1, it has 5 O at 1.84 to 2.04 Å, where Ti had 5 O at 1.75 to 2.00 Å. At a charge of 0, with one unpaired electron and 81% of the atoms' spin on one Ti, it has 5 O at 1.84 to 2.01 Å, where Ti had 5 O at 1.75 to 2.00 Å.", "The defect's own relaxation in HSE06 gained 0.03 eV at +1 and 0.07 eV at 0. With self-interaction taken out, the study in r²SCAN traps an electron 0.39 eV from the conduction-band bottom, at a charge of 0. Methods can differ by half an eV or more on such a carrier, even on one structure.", "The following capture's numbers are only for information, and aren't settled, since its level isn't. At a charge of 0 the defect can capture a hole from the valence-band top, which frees 4.08 eV. The atoms then move, by 1.7 amu^½ Å in mass-weighted distance, and give 0.91 eV to phonons, so the emission peaks at 3.17 eV. Of that relaxation, 0.23 eV is the correction for the cell's size, mostly for the ions' polarisation beyond it. The motion and its forces are only those within the cell. By the forces that set off that motion, the phonons' mean energy is 80 meV, and so the Huang–Rhys factor is 11. That makes the band 0.63 eV wide at half its height in the cold, and 0.66 eV at 300 K. The two states' parabolas cross 2.8 eV up, which is the classical barrier to capture without light. Any error in HSE06's gap passes into these energies.", "Where Nb has a partly filled d or f shell, its levels are less sure, since its starting structures and spins come from semilocal functionals, and a hybrid too can misplace such a shell. At a charge of −1 the extra electrons spread widely from each of the search's usual starting structures that settled in PBEsol, whose conduction band lies too low. A DX centre isn't ruled out.", "The levels on the other sites are only for information, and are from r²SCAN's energies in the first supercell, counted from HSE06's valence-band top. On Ti4 it costs 0.15 eV more in mid-gap, and has (+1/0) at 3.92 eV. On Ti1 it costs 0.17 eV more in mid-gap, and has (+1/0) at 3.94 eV.", "These further numbers aren't settled. A state at a charge of −1 isn't counted, since a carrier is held only weakly or loosely, and a distortion that wasn't calculated might trap it. If it is counted, then by HSE06's own states, at +1, 0 and −1, the uncounted state at a charge of −1 misses being stable by 0.19 eV. The energy of so spread an electron depends on the cell. At its one k-point, the perfect crystal's lowest empty level lies 0.09 eV above the conduction-band bottom, and the electron gains up to 0.12 eV by exchange with itself."]}, "run_times": {"this_property": ["Our DFT code, r²SCAN single point (44 atoms, 18 k-points): 28 s on 4 vCPUs (Intel Xeon 6975P-C).", "Our DFT code, HSE06 single point with band energies (44 atoms, 12 k-points, bands at 7 k-points): 14 min on 16 vCPUs (AMD EPYC).", "Our DFT code, r²SCAN single point with band energies (44 atoms, 36 k-points, bands at 4 k-points): 53 s on 4 vCPUs (AMD EPYC 9R45).", "Our DFT code, r²SCAN DFPT Γ-point phonons, permittivity and Born charges with their ground state (44 atoms, 18 k-points, further k-points of its own for the field's response): 3.8 min on 16 vCPUs (AMD EPYC).", "Our DFT code, r²SCAN DFPT Γ-point phonons with their ground state (44 atoms, 72 k-points): 27 min on 16 vCPUs (AMD EPYC).", "pydefect, finite-size charge corrections, 89 runs: 2 to 7 s each on 4 vCPUs, summing to 3.8 min.", "Its runs, timed or not, include those on the perfect crystal, and the semilocal search for the defect's structures."]}}